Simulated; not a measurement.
{"formula": "TlTa(PO4)2", "space_group": "P-3m1", "property": "band gap", "method": {"name": "HSE06, without phonons or spin–orbit coupling, but for the values that name the coupling", "program": "dft"}, "notes": ["The change that spin–orbit coupling makes to the gap is from HSE06 made self-consistent with it."], "caution": "The crystal's structure or ground state is in some doubt; see the notes after the results.", "structure": {"cell": {"a": 5.208, "c": 8.229}, "sites": [["Tl", "1a", 0, 0, 0], ["Ta", "1b", 0, 0, 0.5], ["P", "2d", "1/3", "2/3", 0.2859], ["O", "2d", "1/3", "2/3", 0.1063], ["O", "6i", 0.1751, 0.8249, 0.3602]], "relaxed_in": "r²SCAN", "starting_structure": "a calculated one from the Materials Project"}, "values": {"band_gap_eV": 4.54, "gap_type": "indirect", "valence_top_at": "H", "conduction_bottom_at": "Γ", "least_direct_gap_eV": 4.84, "least_direct_gap_at": "L", "band_gap_with_spin_orbit_eV": 4.48, "least_direct_gap_with_spin_orbit_eV": 4.82}, "ground_state": {"method": "r²SCAN", "program": "dft", "energy_above_hull_meV_per_atom": 8, "band_gap_eV": 3.66, "band_gap_with_spin_orbit_eV": 3.59, "magnetic_order": "none"}, "notes_on_the_results": {"notes": ["The remaining notes are on the crystal's structure and ground state.", "The crystal lies 8 meV per atom above another structure of this formula, one from OQMD in space group C2/m."], "on_the_method": {"known_error": "In our tests on 35 oxides of early transition metals to which it gave over 4 eV, HSE06's gap was always wider than the measured one, mostly an edge of absorption, by 1.0 eV on average."}}, "run_times": {"this_property": ["HSE06 single point with band energies, 2 runs (12 atoms, 36 k-points): 19 s (bands at 4 k-points) and 20 s (bands at 3 k-points) on 16 vCPUs (Intel Xeon).", "HSE06+SOC single point with band energies (12 atoms, 36 k-points, bands at 3 k-points): 79 s on 16 vCPUs (Intel Xeon).", "Together these used 31 vCPU-minutes."]}}